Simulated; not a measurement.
{"formula": "ClO2F", "space_group": "Cc", "property": "band gap", "method": {"name": "HSE06, without phonons or spin–orbit coupling, but for the values that name the coupling", "program": "dft", "known_error": "In our tests on crystals of molecules or rare-gas atoms, HSE06's gap was 2 to 4.6 eV narrower than our G₀W₀'s and 3.8 narrower than one measured band gap, though 0.3 above one edge of absorption."}, "structure": {"cell": {"a": 8.614, "b": 4.956, "c": 6.452, "beta": 117.25}, "sites": [["Cl", "4a", 0, 0.2408, 0], ["O", "4a", 0.0195, 0.0229, 0.5988], ["O", "4a", 0.1526, 0.4058, 0.1058], ["F", "4a", 0.3657, 0.1056, 0.6032]], "relaxed_in": "r²SCAN+rVV10", "starting_structure": "a calculated one from the Alexandria database"}, "values": {"band_gap_eV": 5.28, "gap_type": "direct", "valence_top_at": "Γ", "conduction_bottom_at": "Γ", "least_direct_gap_eV": 5.28, "band_gap_with_spin_orbit_eV": 5.28}, "ground_state": {"method": "r²SCAN+rVV10", "program": "dft", "energy_above_hull_meV_per_atom": 6, "band_gap_eV": 4.02, "magnetic_order": "none"}, "notes_on_the_results": {"notes": ["Spin–orbit coupling doesn't change the gap in r²SCAN on this structure, and so is taken not to change HSE06's.", "The remaining notes are on the crystal's structure and ground state.", "The crystal lies 6 meV per atom above another structure of this formula, one from our own calculations in space group P2_12_12_1."]}, "run_times": {"this_property": ["HSE06 single point with band energies (8 atoms, 48 k-points, bands at 3 k-points): 15 s on 16 vCPUs (Intel Xeon).", "r²SCAN single point, 2 runs (8 atoms): 8 s (72 k-points) and 17 s (320 k-points) on 4 vCPUs (Intel Xeon).", "r²SCAN single point with band energies, 2 runs (8 atoms, 72 k-points): 7 s (bands at 5 k-points) and 21 s (bands at 168 k-points) on 4 vCPUs (Intel Xeon).", "r²SCAN+SOC single point with band energies (8 atoms, 72 k-points, with a search for the band edges over many further k-points): 24 s on 16 vCPUs (Intel Xeon).", "Together these used 14 vCPU-minutes.", "Of these, the runs added for a study of the band edges with spin–orbit coupling (methods run: r²SCAN, r²SCAN+SOC) used 9.9 vCPU-minutes.", "A calculation may also rest on runs that weren't added for it."]}}